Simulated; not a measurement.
{"formula": "SiC", "space_group": "F-43m", "property": "point defect", "of": {"defect": "Sn on C's site"}, "method": {"name": "r²SCAN supercell at one k-point, searched from several starting structures in PBEsol, corrected for its size, and set against HSE06's band edges, with the energies of the states that are stable or nearly so from a larger supercell of 144 atoms", "program": "VASP 6.6.1, with our DFT code for the band edges and the permittivity, and pydefect 0.10.1 for the correction", "known_error": "This sort of defect wasn't checked systematically, but donors' levels deeper than 0.1 eV were 0.4 eV from measured ones on average, and anion vacancies' 0.6 eV; formation energies were 0.5 eV off for Schottky and Frenkel pairs, nearly all in halides, and a like calculation of neutral oxygen vacancies was 0.8 eV off; those tests had no larger supercell."}, "notes": ["The remaining notes are on the crystal's structure and ground state.", "The gap in r²SCAN is typically 20 to 30% too narrow, by our tests."], "caution": "Some of these results are doubtful; see the notes after them.", "structure": {"cell": {"a": 4.356}, "sites": [["Si", "4a", 0, 0, 0], ["C", "4c", 0.25, 0.25, 0.25]], "relaxed_in": "r²SCAN", "starting_structure": "a measured one from the Crystallography Open Database"}, "values": {"host_band_gap_eV": 2.23, "stable_charges": [3, 2, 1, 0], "transition_levels": [{"charges": "+3/+2", "above_valence_band_eV": 0.32, "below_conduction_band_eV": 1.91}, {"charges": "+2/+1", "above_valence_band_eV": 0.68, "below_conduction_band_eV": 1.55}, {"charges": "+1/0", "above_valence_band_eV": 1.12, "below_conduction_band_eV": 1.11}], "formation_energy_with_fermi_level_at_valence_band_top_eV": {"+4": 6.29, "+3": 5.72, "+2": 6.04, "+1": 6.73, "0": 7.85}, "formation_energy_with_fermi_level_in_mid_gap_eV": 7.85, "growth_for_these_energies": {"favours_the_defect": "most", "chemical_potentials_from_elements_at_0_K_eV": {"Sn": 0.0, "C": -0.6}, "in_equilibrium_with": ["elemental Si", "elemental Sn"]}, "unpaired_electrons": {"+3": null, "+2": null, "+1": 1, "0": 0}, "capture_of_a_carrier": {"charge_before": 0, "captures": "hole", "zero_phonon_line_eV": 1.12, "relaxation_energy_eV": 0.31, "mean_phonon_energy_meV": 79, "huang_rhys_factor": 4.0, "classical_barrier_to_nonradiative_capture_eV": 0.52, "emission_peak_if_radiative_eV": 0.81, "emission_width_at_300_K_eV": 0.39}}, "ground_state": {"method": "r²SCAN", "program": "our DFT code", "energy_above_hull_meV_per_atom": 0, "magnetic_order": "none"}, "notes_on_the_results": {"notes": ["Charges from +4 to −2 were calculated, in a supercell of 72 atoms whose images lie 9.7 Å apart. There, at one mean-value k-point, away from Γ, VASP relaxed 22 defect structures with PBEsol, and then, with r²SCAN, the best at each charge that the defect held. A relaxation stops, often at its first step in the second functional, once it is predicted to gain under 4 meV more in the first or 8 meV in the second, and that gain is counted. One that runs out of steps may have up to 50 meV left. The size correction (after Kumagai and Oba) uses a static permittivity of 9.8.", "Aligned by the mean electrostatic potential, HSE06's valence-band top lies 0.50 eV below r²SCAN's, and its conduction-band bottom 0.01 eV above r²SCAN's, whose gap is 1.72 eV with the supercell's settings. Unless it is said below, a deep level stays put while those edges move, so its depth changes by that edge's shift.", "With r²SCAN, VASP also relaxed the states that are stable or nearly so in a larger supercell, of 144 atoms whose images lie 12.7 Å apart, and corrected them likewise. That changed their energies by −0.27 eV at +3, −0.11 eV at +2, −0.06 eV at +1, −0.06 eV at +1 with the hole trapped and −0.12 eV at 0. The results include those changes, while the structures, the relaxation that follows a capture and any other state's energy are the first cell's. Counting from the valence-band top, the first cell alone gave (+3/+2) at 0.16 eV; (+2/+1) at 0.64 eV; (+1/0) at 1.17 eV. A still larger cell might move (+3/+2) by up to as much again, either way.", "At a charge of 0, it has 4 Si at 2.28 Å, where C had 4 Si at 1.89 Å. At a charge of +1, with one unpaired electron and 36% of the atoms' spin on one Sn, it has 4 Si at 2.30 to 2.35 Å, where C had 4 Si at 1.89 Å. At a charge of +2, with two unpaired electrons and 37% of the atoms' spin on one Sn, it has 4 Si at 2.32 to 2.36 Å, where C had 4 Si at 1.89 Å. At a charge of +3, with three unpaired electrons and 37% of the atoms' spin on one Sn, it has 4 Si at 2.37 Å, where C had 4 Si at 1.89 Å.", "At a charge of 0 the defect can capture a hole from the valence-band top, which frees 1.12 eV. The atoms then move, by 0.8 amu^½ Å in mass-weighted distance, and give 0.31 eV to phonons, so the emission peaks at 0.81 eV. Of that relaxation, 0.10 eV is the correction for the cell's size, mostly for the ions' polarisation beyond it. The motion and its forces are only those within the cell. By the forces that set off that motion, the phonons' mean energy is 79 meV, and so the Huang–Rhys factor is 4.0. That makes the band 0.37 eV wide at half its height in the cold, and 0.39 eV at 300 K. The two states' parabolas cross 0.52 eV up, which is the classical barrier to capture without light. Any error in HSE06's gap passes into these energies. Stiff modes rule the phonons' mean energy, so the Huang–Rhys factor is a lower bound. In our tests in GaN, this method's emission peaks were 0.15 to 0.9 eV too low.", "The spin isn't settled, since in the first supercell, with one unpaired electron the charge of +3 lies only about 0.03 eV higher than with three; and with no unpaired electrons the charge of +2 lies only about 0.03 eV higher than with two.", "The supercell's shape and volume were held, and the strain around this Sn reaches its images, so the formation energies may be too high or too low.", "At a charge of +4, where it isn't stable, the last carriers may be the band's own, which only so small a cell holds near the defect. The size correction reaches 4.2 eV in the first supercell, so the energy at a charge of +4 and +3 is less sure. The level (+3/+2) lies inside r²SCAN's own valence band, and would leave the gap if it moved with that edge to HSE06's. Each charge's spin was chosen at a k-point that splits degenerate levels, and in PBEsol unless another came close there, so a higher one may be the true one. An electron that might trap itself beside it wasn't sought. Only the nearest neighbours are listed, so longer bonds may be left out.", "The functionals r²SCAN and HSE06 agree that this defect can turn positive (a donor level), and that it is stable at a charge of +3, +2, +1 and 0. A level counts here however deep it is, and needn't dope the crystal. Of the levels that can be compared, (+2/+1) differs most: r²SCAN and HSE06 put it 30% and 23% of the way up their gaps, and differ by 7% of the gap. These results aren't independent: the hybrid starts from r²SCAN's structures and spins and tries no other charge, and r²SCAN takes HSE06's band edges. The defect wasn't calculated in DD-RSH-CAM.", "Across a series of dopants on C's site in this crystal, r²SCAN, HSE06 and DD-RSH-CAM only partly agree on the trend of the levels that all three give as values. Among 7 dopants, 14 pairs of those levels have the same charges and lie at least 5% of the gap apart in some functional, and all three put 10 of these pairs in the same order. That leaves out any level that one of them doesn't settle, on which they may agree less. On whether a dopant can turn positive, negative, both or neither anywhere in the gap, they agree for 7 of the 7 whose stable charges all three give."]}, "run_times": {"this_property": ["Our DFT code, r²SCAN single point (2 atoms, 432 k-points): 3 s on 4 vCPUs (AMD EPYC).", "Our DFT code, HSE06 single point with band energies (2 atoms, 432 k-points, bands at 1 k-point): 4 s on 16 vCPUs (AMD EPYC).", "Our DFT code, r²SCAN single point with band energies (2 atoms, 10×10×10 k-mesh, bands at 4 k-points): 3 s on 4 vCPUs (AMD EPYC).", "Our DFT code, r²SCAN DFPT Γ-point phonons, permittivity and Born charges with their ground state (2 atoms, 432 k-points, further k-points of its own for the field's response): 5 s on 4 vCPUs (AMD EPYC).", "pydefect, finite-size charge corrections, 40 runs: 2 to 7 s each on 4 vCPUs (AMD EPYC), summing to 1.9 min.", "Its runs, timed or not, include those on the perfect crystal, and any on an element, but not those behind its hull of competing phases."]}}